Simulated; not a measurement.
{"formula": "Mg2Pd8P", "space_group": "P4/mmm", "property": "orbital make-up of the electronic states", "method": {"name": "r²SCAN, with Löwdin's projections of the states", "program": "our DFT code", "known_error": "In our tests on 61 crystals, our DFT code and VASP agreed within 0.05 eV on a centre and 1 point on a share nine times in ten, but another choice of orbitals often changes a share by 10 to 60% of itself, and typically moves a centre by 0.1 eV, or by 0.3 for an early metal's d and 0.7 for a metal's p."}, "notes": ["Our DFT code projects the states on free atoms' orbitals, made orthogonal by Löwdin's method, and our own script averages over energy, so counts and shares are approximate.", "A shell's centre is the mean energy of the middle 80% of its filled states, over all its element's atoms, and its marks are the means around their 10% and 90% points. Its count includes its share of the bonds, so a formally empty shell has one too.", "Energies are from the Fermi level, and states are counted down to −12 eV, or −17 for P 3p. A shell may have gaps between its marks, so its centre is a mean and needn't be a level. Weight in a distant band can pull a mark far out, and the centre too.", "Densities of states are of both spins, and are converged to about 5%, except beside narrow peaks and in dips. Those at the Fermi level are averaged over about 0.1 eV, so beside a steep edge they take in its tail.", "The rest of the states lies in shells that aren't named, such as most elements' outer s, or in no orbital, as between the atoms. Most metals' empty p shells aren't projected on, so their neighbours' counts and shares take in part of that weight."], "values": {"filled_shells": {"Pd 4d": {"electrons_per_atom": 9.4, "centre_eV": -2.72, "lower_mark_eV": -4.6, "upper_mark_eV": -0.9}, "P 3p": {"electrons_per_atom": 3.4, "centre_eV": -5.31, "lower_mark_eV": -6.7, "upper_mark_eV": -1.1}}, "states_at_the_fermi_level_per_eV_per_atom": 0.44, "mean_states_per_eV_per_atom_in_ranges_from_the_fermi_level": {"−1.5 to 0 eV": 1.12, "−0.3 to 0 eV": 0.77, "0 to 0.3 eV": 0.37, "0 to 1.5 eV": 0.27}, "shares_at_the_fermi_level_percent": {"Pd 4d": 55, "P 3p": 7, "the rest": 38}, "states_at_the_fermi_level_per_eV_per_atom_of_its_element": {"Pd 4d": 0.33, "P 3p": 0.32}}, "structure": {"cell": {"a": 3.912, "c": 10.877}, "sites": [["Mg", "2g", 0, 0, 0.3155], ["Pd", "2e", 0, 0.5, 0.5], ["Pd", "2h", 0.5, 0.5, 0.3166], ["Pd", "4i", 0, 0.5, 0.1288], ["P", "1c", 0.5, 0.5, 0]], "relaxed_in": "r²SCAN", "starting_structure": "a calculated one, made by putting other elements into a structure from the Materials Project or the Crystallography Open Database and relaxing it with the learned potential PET-OMat"}, "ground_state": {"method": "r²SCAN", "program": "our DFT code", "energy_above_hull_meV_per_atom": 6, "magnetic_order": "none"}, "notes_on_the_results": {"notes": ["Within 1.5 eV of the Fermi level the density of states, per eV and atom and averaged over about 0.1 eV, is highest (2.00) at −1.45 eV. Within 1.5 eV of the Fermi level it is lowest (0.21) at +1.00 eV."]}, "run_times": {"this_property": ["Our DFT code, r²SCAN single point with density of states (11 atoms, 324 k-points, 1,734-point k-mesh for the density of states): 19 s on 16 vCPUs (AMD EPYC)."]}}